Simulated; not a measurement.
{"material": "amorphous SiO₂/largely crystalline HfO₂ with an oxide layer of 50% Tm and 50% Zr", "family": "dipole layers between amorphous silica and largely crystalline hafnia", "design": {"dopant": "Tm", "codopant": "Zr", "share": 50}, "added_cations_1e14_per_cm2": {"Tm": 3.63, "Zr": 3.63}, "method": "Learned potentials made this structure. NEP89 quenched the two films, and PET-MAD relaxed them, and then, with every mass set to 25 u, melted the middle of the stack at 5000 K, held it at 3200 K for 4.5 ps, cooled it to 1400 K in 9 ps and then to 100 K, and relaxed it. r²SCAN in our DFT code at 500 eV (PAW, Γ point, dipole correction) then relaxed it for up to 12 steps, towards 0.12 eV/Å. Atoms tagged 0 stayed where the potentials put them, and those tagged 2 moved as one body. The undoped stacks' and crystalline oxides' values were calculated beforehand in our DFT code, with the same PAW files. A threshold shift is the vacuum step of a blank, which is the same stack with a layer of HfO₂, less this stack's. The learned potential is poor for open 4f shells, so it melted Lu in place of Tm, and only the DFT relaxation tells the two apart. There Tm is trivalent, with its 4f electrons held in the core, so their levels are left out of the gap.", "check_against_measurements": "This method missed its check: for six elements, differences between mean shifts were 0.32 V off, where 0.25 was allowed and predicting no change gives 0.44. That supports a large change's direction, and not its size. The other quantities are unchecked. No measured shift was compared for Tm. No measured shift was compared for Zr.", "limits": "There is no silicon channel, gate metal or fixed charge, and the layer was put at the interface by hand. The potentials have no explicit long-range electrostatics. PET-MAD's energies favour large dipoles more than r²SCAN's do, so it probably exaggerates differences between layers. The slab's free faces can set its gap. The melt's height is fixed by an assumed volume for each oxide, which the added thickness mostly repeats.", "note": "This is one small glass. Its step scatters from glass to glass by 0.6 to 1.2 V, depending on the layer, so only the mean of many is a prediction. A state's shares are as our DFT code divides it among the atoms, and another division would give other shares.", "caution": "Some of these results are doubtful; see the notes after them.", "zero_of_the_shifts": "The blank only adds HfO₂ to HfO₂, which should shift nothing, yet its vacuum step lies 0.26 ± 0.05 V from that of the stack with no layer, for an unknown cause. So the zero of these shifts is unsure by about that much, and those from the blank were mostly more negative than the measured ones. This layer's mean shift is negative from the blank and positive from the stack with no layer, so the calculation doesn't show which way it moves a threshold.", "threshold_shift_of_all_cells_V": {"mean": -0.135, "standard_error": 0.071, "cells": 128, "mean_from_the_stack_with_no_layer": 0.13}, "r2SCAN": {"vacuum_step_hafnia_less_silica_eV": -1.392, "slab_gap_eV": 4.129, "highest_filled_state_shares": {"O": 0.95, "Si": 0.01, "Hf": 0.02, "Zr": 0.01, "Tm": 0.02}, "lowest_empty_state_shares": {"O": 0.3, "Si": 0.01, "Hf": 0.02, "Zr": 0.67, "Tm": 0.0}, "threshold_shift_V": 0.162, "largest_force_left_eV_per_angstrom": 0.118, "dopants": {"Tm": {"effective_coordination_number": 4.5, "oxygen_bond_angstrom": 2.172, "share_of_its_oxygens_on_Si": 0.44, "share_of_its_oxygens_on_Hf": 0.5}, "Zr": {"effective_coordination_number": 4.86, "oxygen_bond_angstrom": 2.046, "share_of_its_oxygens_on_Si": 0.47, "share_of_its_oxygens_on_Hf": 0.53}}, "Si_O_Si_bridges": 40, "oxygens_on_one_Si": 16, "O_O_bonds": 0}, "structure_from_the_learned_potentials": {"cell_angstrom": [10.5, 10.5, 29.0], "elements": "O Si O O Si Si O O O O O Si O Si O Si O O Si O O O O Si Si O Si O Si O Si O O O Si Si O O Si O O O Si O Si O Si Si Si O O O Si Si O O O Si O O O O O O O Si O O O O O O O O O Hf Hf O O O O O O O O Hf O O O O O O O Hf O O O O O O Hf Hf O O O O Hf O Hf Hf O O O Hf Hf O O O O Hf O O O Hf O Hf O O O Hf Hf Hf O Hf O Hf O Hf Hf Hf Hf O O Hf Zr O O O Tm O Zr O O O O O O Zr Tm Zr O O Tm O O Tm", "tags": "1000001100100110001011011011110010101011100100010011000011100010000010102122111222221221122212122111122111111221111212211121222222222211112211111111111111111111111111", "positions_angstrom": [[8.518, 9.236, 9.479], [5.124, 1.172, 6.109], [5.323, 3.706, 8.447], [8.865, 1.651, 5.812], [7.66, 2.62, 6.33], [10.136, 1.412, 6.782], [6.955, 3.787, 12.122], [3.941, 0.38, 10.382], [8.237, 4.099, 6.078], [4.528, 6.225, 8.453], [8.942, 9.003, 17.178], [8.641, 9.618, 7.938], [7.549, 8.554, 5.087], [3.86, 1.123, 11.854], [2.965, 2.439, 11.645], [0.167, 6.698, 8.473], [8.772, 8.165, 7.236], [3.753, 8.69, 8.914], [2.97, 10.065, 9.342], [9.89, 0.076, 7.66], [10.004, 7.223, 15.156], [5.376, 1.506, 12.426], [0.75, 8.021, 7.676], [9.127, 8.178, 10.51], [0.417, 0.06, 11.111], [2.434, 0.303, 7.972], [6.389, 7.791, 11.264], [8.009, 7.313, 11.271], [2.299, 3.65, 10.775], [3.395, 4.461, 9.905], [5.025, 7.752, 8.497], [9.002, 6.321, 5.268], [6.377, 1.941, 10.169], [10.246, 2.674, 7.81], [5.387, 6.61, 16.175], [6.013, 2.256, 8.643], [0.637, 0.318, 12.706], [3.163, 4.462, 7.049], [10.388, 2.628, 9.457], [10.162, 1.163, 10.231], [6.381, 9.175, 12.095], [3.552, 1.296, 5.728], [1.809, 5.321, 6.747], [0.344, 1.768, 15.671], [9.44, 5.14, 6.296], [1.423, 5.681, 8.3], [2.34, 0.419, 6.362], [0.231, 6.168, 14.133], [8.935, 7.883, 5.628], [7.305, 10.165, 7.214], [1.621, 9.856, 10.274], [0.309, 0.29, 17.951], [4.047, 4.688, 8.441], [1.264, 8.144, 6.127], [5.156, 1.198, 7.746], [0.493, 4.634, 6.027], [6.098, 7.966, 9.677], [6.737, 2.25, 11.727], [9.441, 3.693, 10.162], [9.471, 5.82, 7.774], [0.996, 1.225, 5.957], [10.416, 8.448, 5.224], [9.903, 9.241, 11.468], [2.024, 6.709, 5.881], [6.22, 2.295, 5.618], [6.49, 9.203, 6.166], [7.465, 2.416, 7.934], [5.609, 8.139, 7.021], [10.18, 7.051, 9.968], [2.268, 9.375, 5.84], [1.475, 2.85, 9.622], [5.518, 10.246, 5.431], [4.432, 5.032, 23.863], [0.192, 1.585, 20.286], [6.916, 10.28, 22.096], [8.391, 3.281, 23.482], [9.489, 6.697, 19.792], [5.568, 8.539, 20.33], [3.872, 4.473, 13.013], [1.666, 3.278, 22.097], [4.434, 8.53, 23.86], [6.913, 3.282, 22.1], [9.638, 3.289, 21.895], [4.434, 1.531, 23.86], [0.246, 3.349, 18.111], [5.801, 5.032, 22.39], [4.391, 10.283, 21.903], [8.088, 3.005, 18.84], [8.565, 9.769, 14.355], [1.666, 6.778, 22.099], [1.992, 1.526, 23.91], [9.686, 1.533, 23.849], [1.358, 4.757, 16.288], [0.552, 5.028, 22.382], [1.263, 4.526, 11.624], [7.246, 8.532, 23.911], [1.991, 5.025, 23.912], [5.498, 0.178, 17.896], [3.228, 1.252, 19.337], [2.873, 3.657, 18.513], [4.37, 9.661, 16.542], [0.556, 8.527, 22.38], [4.387, 6.783, 21.904], [5.43, 5.03, 20.118], [2.655, 2.695, 14.834], [5.61, 10.311, 15.107], [4.404, 3.093, 19.663], [2.832, 0.369, 16.238], [4.539, 6.957, 19.505], [0.556, 1.527, 22.379], [7.246, 1.53, 23.91], [3.266, 0.267, 13.074], [5.682, 1.516, 20.233], [9.879, 10.317, 19.676], [9.656, 0.107, 16.265], [1.992, 8.529, 23.91], [7.828, 6.923, 18.681], [6.915, 6.78, 22.1], [1.668, 10.278, 22.094], [7.026, 1.481, 18.101], [9.955, 4.727, 14.028], [3.875, 8.816, 18.476], [9.684, 5.033, 23.856], [7.067, 4.846, 18.569], [9.686, 8.529, 23.851], [8.392, 6.779, 23.484], [4.386, 3.286, 21.905], [9.639, 6.782, 21.895], [7.244, 5.03, 23.913], [3.137, 3.277, 23.489], [8.392, 10.279, 23.48], [5.803, 1.53, 22.388], [9.642, 10.281, 21.895], [3.138, 10.277, 23.486], [10.353, 6.446, 17.998], [1.934, 0.918, 14.455], [8.073, 0.278, 19.274], [9.711, 3.377, 19.847], [3.138, 6.777, 23.489], [5.804, 8.531, 22.388], [4.584, 10.273, 19.716], [8.376, 4.996, 20.145], [0.43, 5.06, 20.188], [1.486, 5.167, 18.256], [10.171, 8.933, 13.61], [10.484, 8.478, 20.212], [5.545, 6.698, 11.994], [7.815, 1.316, 12.476], [5.727, 5.108, 13.2], [8.235, 4.914, 16.877], [6.751, 10.432, 13.537], [4.31, 7.775, 15.941], [6.867, 7.066, 15.697], [0.699, 9.737, 15.058], [2.75, 6.388, 19.153], [5.718, 3.198, 18.146], [8.2, 1.484, 16.485], [2.978, 4.644, 14.709], [1.854, 1.792, 17.72], [8.638, 7.098, 16.75], [5.439, 6.193, 17.777], [10.293, 6.986, 12.751], [9.796, 4.98, 11.721], [4.91, 5.302, 15.308], [1.817, 6.181, 14.151], [9.916, 3.691, 16.069]]}, "structure_after_r2SCAN": {"cell_angstrom": [10.5, 10.5, 29.0], "elements": "O Si O O Si Si O O O O O Si O Si O Si O O Si O O O O Si Si O Si O Si O Si O O O Si Si O O Si O O O Si O Si O Si Si Si O O O Si Si O O O Si O O O O O O O Si O O O O O O O O O Hf Hf O O O O O O O O Hf O O O O O O O Hf O O O O O O Hf Hf O O O O Hf O Hf Hf O O O Hf Hf O O O O Hf O O O Hf O Hf O O O Hf Hf Hf O Hf O Hf O Hf Hf Hf Hf O O Hf Zr O O O Tm O Zr O O O O O O Zr Tm Zr O O Tm O O Tm", "tags": "1000001100100110001011011011110010101011100100010011000011100010000010102122111222221221122212122111122111111221111212211121222222222211112211111111111111111111111111", "positions_angstrom": [[8.522, 9.243, 9.481], [5.124, 1.172, 6.109], [5.323, 3.706, 8.447], [8.865, 1.651, 5.812], [7.66, 2.62, 6.33], [10.136, 1.412, 6.782], [7.03, 3.882, 12.071], [3.976, 0.42, 10.347], [8.237, 4.099, 6.078], [4.528, 6.225, 8.453], [8.93, 9.01, 17.061], [8.641, 9.618, 7.938], [7.549, 8.554, 5.087], [3.896, 1.15, 11.828], [2.951, 2.438, 11.645], [0.167, 6.698, 8.473], [8.772, 8.165, 7.236], [3.753, 8.69, 8.914], [2.996, 10.078, 9.335], [9.89, 0.076, 7.66], [10.034, 7.253, 15.076], [5.396, 1.608, 12.404], [0.75, 8.021, 7.676], [9.138, 8.188, 10.508], [0.444, 0.072, 11.081], [2.434, 0.303, 7.972], [6.403, 7.862, 11.242], [8.008, 7.339, 11.27], [2.287, 3.649, 10.774], [3.376, 4.46, 9.895], [5.025, 7.752, 8.497], [9.002, 6.321, 5.268], [6.41, 1.973, 10.166], [10.246, 2.674, 7.81], [5.402, 6.604, 16.072], [6.013, 2.256, 8.643], [0.678, 0.348, 12.665], [3.163, 4.462, 7.049], [10.39, 2.617, 9.447], [10.154, 1.154, 10.21], [6.449, 9.273, 12.024], [3.552, 1.296, 5.728], [1.809, 5.321, 6.747], [0.391, 1.76, 15.578], [9.44, 5.14, 6.296], [1.423, 5.681, 8.3], [2.34, 0.419, 6.362], [0.261, 6.188, 14.065], [8.935, 7.883, 5.628], [7.305, 10.165, 7.214], [1.651, 9.867, 10.264], [0.338, 0.284, 17.844], [4.047, 4.688, 8.441], [1.264, 8.144, 6.127], [5.156, 1.198, 7.746], [0.493, 4.634, 6.027], [6.117, 7.989, 9.652], [6.763, 2.336, 11.711], [9.424, 3.679, 10.123], [9.471, 5.82, 7.774], [0.996, 1.225, 5.957], [10.416, 8.448, 5.224], [9.941, 9.249, 11.443], [2.024, 6.709, 5.881], [6.22, 2.295, 5.618], [6.49, 9.203, 6.166], [7.465, 2.416, 7.934], [5.609, 8.139, 7.021], [10.171, 7.051, 9.96], [2.268, 9.375, 5.84], [1.472, 2.842, 9.619], [5.518, 10.246, 5.431], [4.452, 5.03, 23.738], [0.225, 1.59, 20.155], [6.936, 10.279, 21.97], [8.411, 3.279, 23.357], [9.518, 6.702, 19.667], [5.589, 8.533, 20.21], [3.936, 4.547, 12.92], [1.686, 3.276, 21.971], [4.454, 8.528, 23.734], [6.934, 3.28, 21.974], [9.659, 3.288, 21.77], [4.454, 1.529, 23.735], [0.247, 3.354, 17.986], [5.822, 5.03, 22.264], [4.412, 10.281, 21.777], [8.084, 2.999, 18.767], [8.63, 9.796, 14.267], [1.687, 6.776, 21.973], [2.012, 1.524, 23.785], [9.706, 1.531, 23.723], [1.37, 4.733, 16.169], [0.573, 5.026, 22.256], [1.222, 4.496, 11.626], [7.266, 8.53, 23.786], [2.011, 5.024, 23.786], [5.551, 0.158, 17.789], [3.274, 1.256, 19.234], [2.874, 3.666, 18.439], [4.396, 9.674, 16.448], [0.576, 8.525, 22.254], [4.408, 6.781, 21.779], [5.449, 5.027, 19.999], [2.675, 2.713, 14.683], [5.692, 10.345, 15.067], [4.427, 3.087, 19.544], [2.891, 0.413, 16.149], [4.55, 6.957, 19.396], [0.577, 1.525, 22.253], [7.267, 1.528, 23.784], [3.34, 0.24, 13.026], [5.723, 1.516, 20.107], [9.903, 10.324, 19.562], [9.697, 0.106, 16.169], [2.012, 8.527, 23.785], [7.847, 6.937, 18.564], [6.936, 6.779, 21.975], [1.689, 10.276, 21.968], [7.057, 1.489, 17.977], [9.966, 4.755, 13.99], [3.897, 8.825, 18.361], [9.705, 5.031, 23.73], [7.084, 4.842, 18.471], [9.707, 8.527, 23.726], [8.412, 6.777, 23.358], [4.407, 3.284, 21.78], [9.659, 6.78, 21.769], [7.265, 5.029, 23.788], [3.157, 3.275, 23.364], [8.413, 10.277, 23.355], [5.824, 1.528, 22.263], [9.662, 10.28, 21.769], [3.159, 10.275, 23.361], [10.36, 6.448, 17.864], [1.976, 0.925, 14.373], [8.107, 0.277, 19.136], [9.73, 3.378, 19.727], [3.158, 6.775, 23.364], [5.825, 8.529, 22.263], [4.624, 10.27, 19.598], [8.409, 5.005, 20.018], [0.459, 5.06, 20.06], [1.5, 5.174, 18.128], [10.237, 8.925, 13.556], [10.506, 8.479, 20.084], [5.536, 6.803, 11.996], [7.852, 1.434, 12.49], [5.786, 5.2, 13.2], [8.25, 4.91, 16.794], [6.817, 10.497, 13.498], [4.368, 7.799, 15.812], [6.886, 6.975, 15.522], [0.753, 9.734, 15.004], [2.764, 6.414, 19.001], [5.727, 3.191, 18.017], [8.254, 1.531, 16.37], [2.967, 4.659, 14.584], [1.878, 1.8, 17.636], [8.639, 7.106, 16.645], [5.473, 6.223, 17.675], [10.302, 6.973, 12.676], [9.719, 4.963, 11.688], [4.868, 5.274, 15.278], [1.845, 6.252, 14.08], [9.896, 3.643, 15.968]]}, "notes_on_the_results": {"known_limit": "Where our DFT code holds a lanthanide's 4f shell in the core, it uses pslibrary's PAW files with an added f projector. That projector was set by agreement with VASP, so a repeat in VASP isn't wholly independent. "}, "run_times": ["melt and quench of 2 cells with the learned potential PET-MAD, 64 runs (166 atoms): 2,627 to 6,850 s each on 4 vCPUs (AMD EPYC, Intel Xeon).", "r²SCAN relaxation in our DFT code, 128 runs (166 atoms): 137 to 1,995 s each on 16 vCPUs (AMD EPYC, Intel Xeon).", "HSE06 single point in our DFT code, 4 runs (166 atoms): 693 to 1,357 s each on 16 vCPUs (AMD EPYC, Intel Xeon)."]}